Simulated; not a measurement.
{"formula": "VCr4Mn5", "space_group": "P4/mmm", "property": "optical response and colour of a metal", "method": {"name": "r²SCAN", "program": "dft", "known_error": "In our tests on 21 metals, its reflectance near 633 nm missed the measured one by 4 percentage points in the median, but by 19 to 28 in copper, TiN and AuAl₂, and in an earlier test by 38 in VN."}, "notes": ["The spectrum is that of independent particles, without local fields or spin–orbit coupling. The free electrons' damping isn't calculated, but taken as 0.1 eV. The transitions between bands are smeared by 0.1 eV, and their lifetimes, which would smooth peaks and dips, are left out.", "A reflectance is a flat surface's at normal incidence, and the colour is that of its mirror reflection in daylight. They and ε are means over polarisations. The film is free-standing and has that mean ε, and the sunlight is AM1.5G. The sphere is far smaller than the wavelength, and a value for a range is a mean over photon energy. The dip is the lowest clear local minimum from 390 to 750 nm, and its place is only rough.", "These are the figures of the magnetic order that is given, and can change much with that order. The plasma energy and colour can be far off if the moments are false.", "The lowest plasmon is taken as the first energy at which ε₁ rises through zero with an ε₂ under 2, or under 5 if that zero is sharp. The strongest peak of energy loss can lie far higher. Over 8 eV ε₁ often grazes zero, so the plasmon can be many eV wide, and another zero could have counted. Its energy hasn't been tested against measurement.", "The remaining notes are on the crystal's structure and ground state.", "r²SCAN puts the magnetic metals Cr, Fe and Co too low in energy beside many of their compounds, so one that has been made can seem unstable, most of all where that element is among its competing phases.", "r²SCAN can give a metal moments that are too large, or that the real one lacks, and can choose the wrong order.", "r²SCAN's large moments on Cr or Mn made several metals' volumes over 5% too large in our tests."], "values": {"unscreened_plasma_energy_of_free_electrons_eV": 4.76, "least_unscreened_plasma_energy_over_polarisations_eV": 4.37, "polarisation_of_plasmon_and_onset": "across c", "lowest_plasmon_eV": 15.2, "interband_onset_eV": null, "reflectance_percent": {"450 nm": 41, "550 nm": 40, "633 nm": 41, "650 nm": 42}, "permittivity_at_633_nm": {"ε1": 5.8, "ε2": 13}, "dip_in_reflectance": {"wavelength_nm": 540, "reflectance_percent": 40}, "interband_ε2": {"0.5 eV": 15, "0.75 eV": 6.9, "1 eV": 8.2, "1.25 eV": 13, "1.5 eV": 17, "2 eV": 13, "3 eV": 16, "5 eV": 10}, "colour_CIELAB": {"L*": 70, "a*": 2, "b*": -1, "C*": 2}, "sunlight_absorbed_by_an_opaque_piece_percent": 51, "daylight_through_a_10_nm_film_percent": 33, "width_of_hyperbolic_range_eV": 0.0, "absorption_of_a_small_sphere_in_water_um2_per_um3": {"400 to 700 nm": 12, "700 to 1350 nm": 8.3}, "mean_interband_ε2_from_800_to_2500_nm": 11}, "structure": {"cell": {"a": 3.043, "c": 15.121}, "sites": [["V", "1a", 0, 0, 0], ["Cr", "2g", 0, 0, 0.1993], ["Cr", "2g", 0, 0, 0.3996], ["Mn", "1d", 0.5, 0.5, 0.5], ["Mn", "2h", 0.5, 0.5, 0.0972], ["Mn", "2h", 0.5, 0.5, 0.2986]], "relaxed_in": "r²SCAN", "starting_structure": "a calculated one from the Alexandria database"}, "ground_state": {"method": "r²SCAN", "program": "dft", "energy_above_hull_meV_per_atom": 7, "magnetic_order": "ferrimagnetic"}, "notes_on_the_results": {"notes": ["The free electrons' plasma energy is 4.76 eV (4.9 across c and 4.4 along c). The plasmon is given for light polarised across c, where the crystal conducts best. That polarisation's ε₁ first rises through zero at 1.15 eV, but with an ε₂ of 11 that is too damped to count as a plasmon. The lowest zero that is sharp, or has little loss, is the plasmon at 15.20 eV.", "Up to 8 eV, the mean ε₂ of the transitions between bands has local peaks of 17 at 1.5 eV, 20 at 3.5 eV and 4.2 at 7.4 eV. For light polarised across c, the ε₂ of the transitions between bands is already over 1 at 0.3 eV, the lowest energy that is looked at, so no onset is given. A clear window, in which it stays under 1 just above the plasmon, is looked for only where the plasmon lies under 5 eV.", "At 633 nm, depending on the polarisation, it reflects 40% across c and 43% along c, a contrast of 3 points.", "Between 0.5 and 5 eV, a small sphere of it in water absorbs with its most prominent peak at 1.06 eV, where its cross-section for each volume is 9.8 μm² per μm³ and ε is −4.4 + 10i for the polarisation that absorbs most. By 5 eV that cross-section has risen further, to 44. The sphere's plasmon needs ε₁ near −3.5 and a small ε₂.", "From 3.95 eV to 4.11 eV, ε₁ is negative for one polarisation and positive for another, and that is the widest of several such stretches. But to count as hyperbolic it has to be larger in size than ε₂ in both, and no such range is 0.05 eV wide. Within that stretch it comes nearest at 4.00 eV, where ε is 1.6 + 16i across c and −0.22 + 17i along c."]}, "run_times": {"this_property": ["r²SCAN single point with independent-particle optics (10 atoms, 676 k-points, 338-point k-mesh for the optics, 174 bands, k·p interpolation between the k-points, spin-polarised): 82 s on 16 vCPUs (AMD EPYC)."]}}